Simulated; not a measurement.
{"formula": "Cu3NiS4", "space_group": "I-42m", "property": "magnetic ground state among collinear orders", "method": {"name": "r²SCAN", "program": "dft", "known_error": "On metals of V to Ni other than oxides and halides in our tests, it told rightly whether a magnet has a net moment or is an antiferromagnet in 82 of 96, made strong magnets' net moments 14% too large on average, and gave moments to 13 of 22 that have no magnetic order. Its competing phases and elements may have used any of our builds. Put on one zero, their energies agreed within 0.13 meV per atom in nine of ten, but about one magnetic run in fifty ended in another state."}, "notes": ["The moments are spins alone, and a site's is that within a sphere whose radius is about 0.4 of its atom's shortest bond.", "The polarisation is averaged over about 0.1 eV.", "Moments that are too large can reverse the polarisation's sign, as they do in iron.", "In our tests r²SCAN made most magnetic metals' net moments too large, a few by over half. A weak moment can be several times too large, and even a large one may not be real.", "Without a U, r²SCAN can turn an insulating sulfide or selenide with moments into a metal, as r²SCAN did GaV₄S₈ in our tests, though most such metals had no gap in HSE06 either."], "caution": "Some of these results are doubtful; see the notes after them.", "values": {"magnetic_order": "ferromagnetic", "kind_of_order_is_decided_in_this_method": false, "net_moment_μB_per_formula_unit": 1.56, "magnetisation_T": 0.13, "site_moments_μB": {"Ni": 1.04, "S": 0.06}, "spin_polarisation_at_fermi_level_percent": 7, "list_of_orders": [{"order": "parallel spins", "energy_meV_per_magnetic_atom": 0}, {"order": "spins opposed in half of the Ni–Ni pairs at 5.17 Å and half at 6.28 Å", "energy_meV_per_magnetic_atom": 6.6}, {"order": "spins opposed in all of the Ni–Ni pairs at 5.17 Å and half at 6.28 Å", "energy_meV_per_magnetic_atom": 11.2}, {"order": "spins opposed in none of the Ni–Ni pairs at 5.17 Å and all at 6.28 Å", "energy_meV_per_magnetic_atom": 11.5}]}, "structure": {"cell": {"a": 5.167, "c": 10.228}, "sites": [["Cu", "2a", 0, 0, 0], ["Cu", "4d", 0, 0.5, 0.25], ["Ni", "2b", 0, 0, 0.5], ["S", "8i", 0.2443, 0.2443, 0.3776]], "relaxed_in": "r²SCAN", "starting_structure": "a calculated one from the Alexandria database"}, "ground_state": {"method": "r²SCAN", "program": "dft", "energy_above_hull_meV_per_atom": 21}, "notes_on_the_results": {"notes": ["By their coarse meshes of k-points, the list's energies can be several meV off.", "The magnetic order is undecided, since the lowest states are too close to rank with confidence. One of them has opposed spins and no net moment, and the values are for another.", "This is the lowest state found from 12 collinear starts. The list's distances and energies, per Ni, are from rougher runs with fewer k-points, on one structure close to the final one. With the two compared states relaxed and with the full k-points, the best other state lies 4.0 meV per Ni higher."]}}